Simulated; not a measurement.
{"formula": "MgPtZn11", "space_group": "C2/m", "property": "relaxed structure and formation energy", "method": {"name": "r²SCAN", "program": "dft", "known_error": "On alloys and other crystals with few anions or none in our tests, it missed measured formation enthalpies by 0.05 eV per atom and volumes by 1.5% on average. Its competing phases and elements may have used any of our builds. Put on one zero, their energies agreed within 0.13 meV per atom in nine of ten, but about one magnetic run in fifty ended in another state."}, "notes": ["A learned potential took the relaxation's first steps, and DFT finished it. No distortion of lower symmetry was looked for, except any that an order of spins or orbitals brings, so the crystal may be unstable against one.", "The values with spin–orbit coupling rest on a further run, with no atom moved. All the others leave it out.", "The hull is built from a list of measured and predicted phases of these elements, in the same method. Most of those were relaxed by a learned potential and then loosely by DFT, which in a few left the potential's cell as it was.", "In our tests the cohesive energies of 22 transition metals missed by 0.4 eV per atom on average, and a compound carries its elements' errors in proportion.", "The states at the Fermi level are averaged over about 0.1 eV.", "A label such as Zn1 counts that element's sites, in the structure's order.", "The formation energy is relative to hcp Mg, fcc Pt and hcp Zn.", "Our list of phases has no other structure of this formula, so none was compared."], "structure": {"cell": {"a": 5.139, "b": 12.6, "c": 6.531, "beta": 112.09}, "sites": [["Mg", "2a", 0, 0, 0], ["Pt", "2c", 0, 0, 0.5], ["Zn", "2d", 0, 0.5, 0.5], ["Zn", "4e", 0.25, 0.25, 0], ["Zn", "8j", 0.1054, 0.3892, 0.2143], ["Zn", "8j", 0.1688, 0.1742, 0.3528]], "relaxed_in": "r²SCAN", "before_relaxation": {"source": "a calculated one from the Alexandria database", "space_group": "C2/m", "cell": {"a": 5.297, "b": 12.842, "c": 6.488, "beta": 111.37}, "sites": [["Mg", "2a", 0, 0, 0], ["Pt", "2c", 0, 0, 0.5], ["Zn", "2d", 0, 0.5, 0.5], ["Zn", "4e", 0.25, 0.25, 0], ["Zn", "8j", 0.1087, 0.3892, 0.2144], ["Zn", "8j", 0.1622, 0.1742, 0.352]]}}, "values": {"formation_energy_eV_per_atom": -0.139, "energy_above_hull_meV_per_atom": 55, "cohesive_energy_eV_per_atom": 1.95, "band_gap_eV": 0.0, "states_at_fermi_level_per_eV_per_atom": 0.29, "unenhanced_sommerfeld_coefficient_mJ_per_K2_per_mol_of_atoms": 0.69, "density_g_per_cm3": 7.95, "volume_Å3_per_atom": 15.07, "magnetic_order": "none", "formation_energy_with_spin_orbit_eV_per_atom": -0.135, "band_gap_with_spin_orbit_eV": 0.0, "states_at_fermi_level_with_spin_orbit_per_eV_per_atom": 0.29, "dimensions_of_bonding": 3, "is_polar": false, "nearest_neighbours_Å": {"Zn–Zn": 2.52, "Pt–Zn": 2.57, "Mg–Zn": 3.06}, "neighbours": {"Mg": "18 Zn at 3.06 to 3.40 Å and 2 Pt at 3.27 Å", "Pt": "10 Zn (2 at 2.57, 4 at 2.59 and 4 at 2.67 Å) and 2 Mg at 3.27 Å [icosahedron]", "Zn1": "8 Zn (4 at 2.55 and 4 at 2.72 Å), 2 Pt at 2.57 Å and 2 Mg at 3.31 Å [icosahedron]", "Zn2": "10 Zn at 2.52 to 2.67 Å and 2 Mg at 3.40 Å [icosahedron]", "Zn3": "9 Zn at 2.52 to 2.84 Å, 1 Pt at 2.59 Å and 2 Mg at 3.19 and 3.21 Å [distorted icosahedron]", "Zn4": "12 Zn at 2.61 to 3.22 Å, 1 Pt at 2.67 Å and 1 Mg at 3.06 Å"}, "lowest_mixture_of_other_formulas": [{"formula": "Mg2Zn11", "space_group": "Pm-3", "share_of_atoms": 0.5, "formation_energy_eV_per_atom": -0.084, "structure_is_from": "the Materials Project"}, {"formula": "Pt2Zn11", "space_group": "I-43m", "share_of_atoms": 0.5, "formation_energy_eV_per_atom": -0.306, "structure_is_by_analogy": true}], "energy_above_that_mixture_meV_per_atom": 55}, "notes_on_the_results": {"notes": ["No lower state came from starting with parallel spins."]}, "run_times": {"relaxation_and_ground_state": ["The learned potential PET-MAD, first guess at the structure, which DFT may not use (13 atoms): 17 s on 4 vCPUs (AMD EPYC).", "r²SCAN single point, 2 runs (13 atoms): 15 s (192 k-points, light settings) and 18 s (48 k-points, spin-polarised) on 4 vCPUs (AMD EPYC).", "r²SCAN single point, 3 runs (13 atoms): from 13 s to 15 s (both of those: 192 k-points, spin-polarised, light settings) on 16 vCPUs (AMD EPYC), summing to 42 s.", "r²SCAN relaxation, 2 runs (13 atoms, 7 steps): 27 s (450 k-points) and 31 s (240 k-points) on 16 vCPUs (AMD EPYC).", "r²SCAN single point with band energies (13 atoms, 240 k-points, bands at 338 k-points): 11 s on 16 vCPUs (AMD EPYC).", "r²SCAN single point with density of states (13 atoms, 108 k-points, 864-point k-mesh for the density of states): 13 s on 16 vCPUs (AMD EPYC).", "r²SCAN+SOC single point with density of states (13 atoms, 108 k-points, 864-point k-mesh for the density of states): 36 s on 16 vCPUs (AMD EPYC).", "Together these used 46 vCPU-minutes."]}}